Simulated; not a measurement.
{"formula": "AcNpN3", "space_group": "R-3c", "property": "vacancy", "of": {"defect": "Np vacancy", "charge": 0}, "method": {"name": "r²SCAN supercell, relaxed in a fixed cell", "program": "dft", "known_error": "In 25 pure metals the vacancy's energy was 0.3 eV from the measured one on average and up to 1.1 eV off, and five vacancies other than O's in compounds with a gap were 0.2 to 1.1 eV too low; no alloy or metallic compound was checked, and of magnetic compounds only two oxides, whose O vacancies were 0.3 and 0.9 eV too high."}, "notes": ["It is in an antiferromagnetic supercell of 70 atoms that repeats every 10.5 Å.", "In the compound the chemical potential of Np is at most its element's, and wherever it is lower, the vacancy costs less by as much.", "Only the neutral defect was calculated, though in a crystal with a gap a charged one may cost less.", "The values leave out spin–orbit coupling.", "The remaining notes are on the crystal's structure and ground state.", "A partly filled 5f shell has several states in r²SCAN, and a calculation can end in one that is up to 0.1 eV per atom above the lowest, with another gap and another ranking of the magnetic orders.", "The ground state's moments on neptunium are the spins alone, without the orbital moments that spin–orbit coupling brings. The real moments on neptunium, and their order, may be quite different, or they may vanish.", "r²SCAN puts the filled 5f levels of neptunium too high and the empty ones too low, so the real gap may be much wider than r²SCAN's.", "With spin–orbit coupling a gap in r²SCAN is usually too narrow, so it needn't be nearer the real one than the gap without.", "r²SCAN can choose the wrong magnetic order, or give one to a crystal that really has none."], "caution": "Some of these results are doubtful; see the notes after them.", "structure": {"cell": {"a": 6.058, "c": 14.615}, "sites": [["Ac", "6a", 0, 0, 0.25], ["Np", "6b", 0, 0, 0], ["N", "18e", 0.4423, 0, 0.25]], "relaxed_in": "r²SCAN", "starting_structure": "a guess, made by putting other elements into another crystal's structure, and relaxing or resizing it with learned potentials"}, "values": {"formation_energy_with_its_atom_put_in_its_element_eV": 9.22, "the_same_with_no_atom_moved_eV": 14.85, "element_as": "α-Np (space group Pnma)", "change_of_net_moment_muB": 1.0}, "ground_state": {"method": "r²SCAN", "program": "dft", "energy_above_hull_meV_per_atom": 0, "magnetic_order": "antiferromagnetic"}, "notes_on_the_results": {"notes": ["Relaxing moves the nearest atoms: 6 N by between 0.99 Å inwards and 0.30 Å outwards. That counts only the distance from the site, and the whole move is up to 1.80 Å. The distances that shorten by 0.4 Å or more, to under 3.6 Å, are 2 N–N from 3.05 to 1.31 Å, 1 Ac–N from 3.38 to 2.79 Å, 1 N–N from 3.02 to 2.29 Å and 1 N–N from 4.32 to 3.25 Å.", "The crystal's gap in r²SCAN is 1.16 eV, and the vacancy leaves no level deep in it, and no free electrons or holes.", "The vacancy is set against the supercell relaxed without it, which lies 0.08 eV under the undistorted crystal. One Ac lies 7.0 Å away, about as far as the supercell reaches, yet its bond to one N, which is 4.5 Å from the defect, goes from 3.02 to 3.18 Å. So the distortion may be that of the defect and its copies together, and a lone one's may differ. A learned potential (PET-OMat) gave DFT its first guess. It finds the crystal itself ready to distort, as DFT does, so it didn't look for other minima, and one may be lower. Five further starting structures for DFT had a new bond or two between the vacancy's anions, or one anion moved into the empty site. One of the second kind gave the lowest form. Its lead over the other forms may include the crystal's own gain. Also relaxed: the same site from a starting structure with bonded anions, 0.15 eV higher (its largest move is N's 1.12 Å and its shortest new contact is N–N at 1.17 Å); the same site from a starting structure with bonded anions, 0.23 eV higher (its largest move is N's 1.15 Å and its shortest new contact is N–N at 1.17 Å); the same site from a starting structure with bonded anions, 0.63 eV higher (its largest move is N's 1.17 Å, its shortest new contact is N–N at 1.27 Å and its highest filled level lies about 0.7 eV above the valence band); the same site from a starting structure with bonded anions, 0.71 eV higher; the same site from its first guess, 1.54 eV higher.", "The supercell may have ended in another state of the 5f electrons than the perfect crystal, which would shift this energy."]}, "run_times": {"this_property": ["The learned potential PET-OMat, relaxations of a supercell with a vacancy (69 atoms, 1 defect position): 47 s on 16 vCPUs (Intel Xeon).", "r²SCAN relaxation in a fixed cell, 8 runs (2×2×2 k-mesh, spin-polarised): from 13 min (69 atoms, 7 steps) to 76 min (69 atoms, 21 steps) on 16 vCPUs, summing to 5.1 h.", "r²SCAN single point, 6 runs (spin-polarised): from 67 s (10 atoms, 189 k-points) to 54 min (69 atoms, 3×3×3 k-mesh) on 16 vCPUs, summing to 1.7 h.", "r²SCAN single point (10 atoms, 56 k-points, spin-polarised): 2.9 min on 4 vCPUs (Intel Xeon).", "Together these used 110 vCPU-hours.", "Its runs, timed or not, include those on the perfect crystal, but not any shared ones behind its element's energy."]}}